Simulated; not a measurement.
{"material": "Ruddlesden–Popper Ba₂ZrO₄, as a (001) film at −2% biaxial strain", "wanted": "its permittivity, soft modes and gap, as a capacitor's dielectric", "series": ["Ruddlesden–Popper A₂ZrO₄, as a (001) film at −2% biaxial strain: A changes", "Ruddlesden–Popper Ba₂MO₄, as a (001) film at −2% biaxial strain: M changes", "Ruddlesden–Popper Ba₂ZrO₄, as a (001) film under biaxial strain: the strain changes", "Ruddlesden–Popper Baₙ₊₁ZrₙO₃ₙ₊₁, as a (001) film at −2% biaxial strain: n changes"], "method": "Plane-wave PAW DFT in VASP 6.6.1 (a patched build, r10), at 0 K and without spin, in a neutral periodic cell, Ba₈Zr₄O₁₆. It has a cutoff of 600 eV, mostly the GW potentials, a correction for Pulay stress, and 8 k-points, moved a quarter of a step off Γ. The learned potential PET-MAD searched for distortions from 33 shaken starts, and PBEsol relaxed its lowest minimum. Each functional relaxed the atoms and the lattice itself, and went on downhill wherever a vibration at Γ was unstable, alone or with a strain, whose stiffness was taken from the learned potential. So only distortions with this cell's period were tried. The film is a bulk cell with no surfaces, which can stretch and shear out of its plane. Its strain is counted from the stress-free cell's lattice in the same functional, made tetragonal at its own volume, and is positive in tension. Force constants are by central differences: along all 81 directions in PBEsol, and along the soft and polar ones (22 in r²SCAN+rVV10 and 22 in the LDA) in the others, with PBEsol's between the rest. Optical permittivities and Born charges are by perturbation theory, which VASP doesn't have for meta-GGAs. So each permittivity that is labelled r²SCAN+rVV10 has that functional's structure and forces, but PBEsol's optical part and Born charges on that structure. For fields of 1 MV/cm, the atoms are relaxed at fixed strain under the field's forces on their zero-field Born charges, with the symmetry that the field leaves. Gaps are on a finer mesh through Γ. A hybrid's is for the r²SCAN+rVV10 structure, as PBEsol's gap there plus the hybrid's change from it on a coarse mesh. The dielectric-dependent hybrid is PBE0 with its share of exact exchange set to 1 over PBEsol's mean optical permittivity there.", "definitions": "Permittivities are relative and at fixed strain, for one domain with classical ions at 0 K, and have no part from moving walls, hopping defects or carriers. a, b and c are the conventional axes of the ideal Ruddlesden–Popper structure, as this cell deforms them. Where it shears them, values along a, b and c are along the three perpendicular directions that lie nearest to them. A mean is a third of the trace. A numerical range is for every force constant being 0.1 eV/Å² stiffer or softer, and a permittivity is given as over a value where a direction that carries a dipole is too flat to resolve. The permittivity between two fields is the change in electric displacement over the change in field, each applied to the relaxed cell. An axis's soft mode is the lowest transverse vibration that gives at least a tenth of the ions' permittivity along it, or else the one that gives most. Where several give about a tenth, a slight change in the forces can change which that is. Even with no strain, a film's plane can split equal vibrations, and so their share. A negative frequency is an imaginary one. A polar distortion is one that allows a polarisation which the ions on their ideal sites wouldn't, and may be only a dopant's off-centring. Shifts are from the nearest ideal sites, less the anions' mean shift. Their polarisation has no part from the electrons, and includes that of the atoms that move around a dopant or vacancy, which isn't ferroelectricity. Space groups hold within 0.012 Å, and coordinations are Hoppe's effective ones. A cell's framework is the bonds of the cations on Zr's sites, up to 1.3 times each one's mean length. The cell counts as its phase while it keeps most of the ideal framework's bonds, gains few others, and keeps roughly its shape, so it may be tilted, distorted, or rebuilt around a dopant.", "known_errors": ["Against measurements, where the first method is judged by marks that were set beforehand. In these checks alone, a cell with any polar distortion counts as having a 1/ε of 0, since none of the measured crystals is ferroelectric.", "1/ε of zirconates, hafnates, scandates and like perovskites at room temperature, in r²SCAN+rVV10, PBEsol and the LDA: 22 values are off by a mean 10%, 13% and 11%, or with signs −2.5%, −8% and −2.3% (mark 20%). That passes.", "1/ε between undoped oxides or their axes, in r²SCAN+rVV10, PBEsol and the LDA: 20 changes are off by 23%, 24% and 26% of their mean size (mark 50%); the sign is right in 20, 20 and 20 of 20 (mark 80%). That passes. Scored again afterwards, with each polar cell's own permittivity: 20 changes are off by 24%, 26% and 26% of their mean size; the sign is right in 20, 19 and 20 of 20.", "Anatase's soft mode under strain, with no measurement on strained rutile, in r²SCAN+rVV10, PBEsol and the LDA: 3 changes are off by 113%, 121% and 62% of their mean size (mark 50%); the sign is right in 3, 3 and 3 of 3 (mark 100%). That misses.", "The permittivity in a field has no check against measurements for such oxides.", "Undoped oxides' soft modes at room temperature, in r²SCAN+rVV10, PBEsol and the LDA: 11 values are off by a mean 17%, 27% and 15%, or with signs −14%, −27% and −9% (mark 15%). That misses.", "Lattice constants from rutile to RuO₂, IrO₂ and SnO₂, in r²SCAN+rVV10, PBEsol and the LDA: 6 changes are off by 10%, 17% and 16% of their mean size (mark 20%); the sign is right in 6, 6 and 6 of 6 (mark 100%). That passes.", "Undoped oxides' lattice constants at room temperature, in r²SCAN+rVV10, PBEsol and the LDA: 12 values are off by a mean 0.2%, 0.3% and 1.2%, or with signs −0.2%, −0.3% and −1.2% (mark 0.5%). That passes.", "Undoped oxides' optical permittivity, which for the first method is PBEsol's on its structure, in r²SCAN+rVV10, PBEsol and the LDA: 7 values are off by a mean 15%, 16% and 15%, or with signs 15%, 16% and 15% (mark 10%). That misses.", "Undoped oxides' gaps, mostly optical ones, in HSE06, the dielectric-dependent hybrid, r²SCAN+rVV10, PBEsol and the LDA: 18 values are off by a mean 8%, 6%, 29%, 42% and 40%, or with signs −2.6%, 3.0%, −29%, −42% and −40% (mark 10%); 11 changes are off by 38%, 20%, 38%, 48% and 43% of their mean size (mark 50%); the sign is right in 10, 11, 10, 9 and 10 of 11 (mark 80%). That passes.", "A ferroelectric cell's permittivity is that of one frozen domain. So a dopant or strain that makes it more polar can lower it here, and yet raise it at room temperature, by bringing the Curie point nearer. No such permittivity has a check against measurements.", "A finer k-mesh moved a soft mode's force constant by up to 0.1 eV/Å² in rutile, anatase and SrTiO₃, which is about 3% of a permittivity of 100, and 30% of one of 1,000. Equivalent axes can differ by as much. Four cases were repeated whole on finer meshes, which moved their gaps by under 1%.", "In the first 63 repeats in Quantum ESPRESSO, with other potentials, PBEsol's 1/ε differed by a median 3%. Soft crystals differed more: KTaO₃'s permittivity was about 330 here and 2,500 there, and BaO's 109 and 75.", "The learned potential slightly favours polar forms. Of the first 135 cells that were searched again from another seed, two ended lower, by 1 and 4 meV per formula unit. "], "doubts": ["Some of these results are doubtful; see the notes after them."], "static_permittivity_normal_to_the_film": {"r²SCAN+rVV10": 22.5, "PBEsol": 24.6, "LDA": 22.5}, "static_permittivity_along_a_b_c": {"r²SCAN+rVV10": [30.0, 30.0, 22.5], "PBEsol": [37.5, 37.5, 24.6], "LDA": [35.8, 35.8, 22.5]}, "mean_static_permittivity": {"r²SCAN+rVV10": 27.5, "PBEsol": 33.2, "LDA": 31.3}, "optical_permittivity_along_a_b_c": {"PBEsol on the r²SCAN+rVV10 structure": [4.56, 4.56, 4.61], "PBEsol": [4.56, 4.56, 4.63], "LDA": [4.56, 4.56, 4.64]}, "normal to the film": {"static_permittivity's_numerical_range": {"r²SCAN+rVV10": [22.2, 22.8], "PBEsol": [24.1, 25.0], "LDA": [22.2, 22.8]}, "permittivity_between_fields_of_±1_MV_per_cm": {"r²SCAN+rVV10": 22.5, "PBEsol": 24.5, "LDA": 22.5}, "polarisation_gained_in_each_field_uC_per_cm2": {"r²SCAN+rVV10": [1.9, 1.9], "PBEsol": [2.08, 2.08], "LDA": [1.9, 1.9]}, "energy_stored_in_each_field_J_per_cm3": {"r²SCAN+rVV10": [0.96, 0.96], "PBEsol": [1.04, 1.04], "LDA": [0.95, 0.95]}}, "soft_mode_along_a_b_c_per_cm": {"r²SCAN+rVV10": [126, 126, 157], "PBEsol": [111, 111, 149], "LDA": [116, 116, 160]}, "its_share_of_the_ions'_permittivity": {"r²SCAN+rVV10": [0.52, 0.52, 0.48], "PBEsol": [0.61, 0.61, 0.52], "LDA": [0.28, 0.28, 0.5]}, "the_cell's_lowest_and_highest_optical_vibration_per_cm": {"PBEsol": [-11, 840]}, "gap_eV": {"r²SCAN+rVV10": 3.77, "PBEsol": 3.17, "LDA": 3.2, "HSE06": 4.8, "dielectric-dependent hybrid": 5.25}, "dielectric-dependent_hybrid's_share_of_exact_exchange": 0.218, "space_group": {"r²SCAN+rVV10": "I4/mmm", "PBEsol": "I4/mmm", "LDA": "Cmce"}, "a_b_c_A": {"r²SCAN+rVV10": [4.099, 4.099, 13.628], "PBEsol": [4.092, 4.092, 13.518], "LDA": [4.058, 4.058, 13.43]}, "angles_deg": {"r²SCAN+rVV10": [90.0, 90.0, 90.0], "PBEsol": [90.0, 90.0, 90.0], "LDA": [90.0, 90.0, 90.0]}, "volume_per_formula_unit_A3": {"r²SCAN+rVV10": 114.47, "PBEsol": 113.16, "LDA": 110.6}, "mean_polar_shift_of_Zr_along_a_b_c_A": {"r²SCAN+rVV10": [0.0, 0.0, 0.0], "PBEsol": [0.0, 0.0, 0.0], "LDA": [0.0, 0.0, 0.0]}, "mean_angle_at_the_anions_that_join_octahedra_deg": {"r²SCAN+rVV10": 180.0, "PBEsol": 180.0, "LDA": 172.9}, "saddles_that_it_left": {"LDA": ["I4/mmm, with a vibration of 26i per cm, for a gain of 0.09 meV per formula unit", "P4/mbm, with a vibration of 33i per cm, for a gain of 0.27 meV per formula unit"]}, "as_a_film": {"normal_along_a_b_c": [0.0, 0.0, 1.0], "mean_stress_in_the_plane_GPa": {"r²SCAN+rVV10": -5.6, "PBEsol": -5.2, "LDA": -5.2}, "energy_over_the_stress-free_cell_meV_per_formula_unit": {"r²SCAN+rVV10": 78.4, "PBEsol": 71.3, "LDA": 75.9}}, "what_explains_them_in_r²SCAN+rVV10": {"by_element": {"Ba": {"mean_bond_A": 2.851, "shortest_bond_A": 2.648, "coordination": 8.8, "largest_shift_A": 0.09, "mean_PBEsol_born_charge_along_a_b_c_e": [2.59, 2.59, 2.95]}, "Zr": {"mean_bond_A": 2.074, "shortest_bond_A": 2.049, "coordination": 5.9, "largest_shift_A": 0.0, "mean_PBEsol_born_charge_along_a_b_c_e": [6.08, 6.08, 4.97]}, "O": {"largest_shift_A": 0.03, "mean_PBEsol_born_charge_along_a_b_c_e": [-2.82, -2.82, -2.72]}}, "framework's_bonds": {"ideal": 24, "lost": 0, "new": 0}, "valence_edge": {"over_the_mean_potential_at_the_oxygen_cores_eV": 121.58, "elements'_shares": {"O": 0.93, "Ba": 0.05}}, "conduction_edge": {"over_the_mean_potential_at_the_oxygen_cores_eV": 125.35, "elements'_shares": {"Ba": 0.93, "O": 0.07}}}, "changes": {"from": "Ruddlesden–Popper Ba₂ZrO₄, as a (001) film at 0% biaxial strain", "1000 over the static permittivity normal to the film": {"r²SCAN+rVV10": -6.3, "PBEsol": -7.1, "LDA": -6.2, "methods_agree_on_the_sign": "yes"}, "1000 over the mean static permittivity": {"r²SCAN+rVV10": 6.7, "PBEsol": 5.1, "LDA": 4.9, "methods_agree_on_the_sign": "yes"}, "the permittivity between fields of ±1 MV/cm normal to the film": {"r²SCAN+rVV10": 2.8, "PBEsol": 3.6, "LDA": 2.8, "methods_agree_on_the_sign": "yes"}, "the gap, in eV": {"r²SCAN+rVV10": 0.16, "PBEsol": 0.15, "LDA": 0.21, "HSE06": 0.16, "dielectric-dependent hybrid": 0.14, "methods_agree_on_the_sign": "yes"}}, "r²SCAN+rVV10_structure": {"cell_A": [[4.099, 4.099, 0.0], [4.099, -4.099, 0.0], [0.0, 0.0, -13.628]], "fractional_positions": {"Ba": "0.0000 0.5000 0.1487; 0.0000 0.5000 0.8513; 0.5000 0.0000 0.1487; 0.5000 0.0000 0.8513; 0.0000 0.0000 0.6487; 0.0000 0.0000 0.3513; 0.5000 0.5000 0.6487; 0.5000 0.5000 0.3513", "Zr": "0.0000 0.5000 0.5000; 0.5000 0.0000 0.5000; 0.0000 0.0000 0.0000; 0.5000 0.5000 0.0000", "O": "0.0000 0.5000 0.6570; 0.0000 0.5000 0.3430; 0.2500 0.2500 0.5000; 0.0000 0.0000 0.1570; 0.0000 0.0000 0.8430; 0.5000 0.0000 0.6570; 0.5000 0.0000 0.3430; 0.2500 0.2500 0.0000; 0.2500 0.7500 0.5000; 0.2500 0.7500 0.0000; 0.7500 0.2500 0.5000; 0.7500 0.7500 0.5000; 0.5000 0.5000 0.1570; 0.5000 0.5000 0.8430; 0.7500 0.7500 0.0000; 0.7500 0.2500 0.0000"}}, "notes_on_the_results": {"doubts": ["In PBEsol a vibration is so flat that the space group, and the directions of any tilts or polarisation, aren't settled."]}, "run_times": ["a search with the learned potential PET-MAD, 2 runs (28 atoms): 62 to 66 s each on 16 vCPUs (Intel Xeon).", "PBEsol relaxation in VASP, 5 runs (28 atoms): 195 to 500 s each on 16 vCPUs (AMD EPYC, Intel Xeon).", "PBEsol forces on displaced atoms in VASP, 4 runs (28 atoms): 762 to 1,192 s each on 16 vCPUs (AMD EPYC).", "r²SCAN+rVV10 relaxation in VASP, 2 runs (28 atoms): 1,260 to 2,067 s each on 16 vCPUs (AMD EPYC, Intel Xeon).", "PBEsol permittivity and Born charges by perturbation theory in VASP, 3 runs (28 atoms): 915 to 1,325 s each on 16 vCPUs (AMD EPYC).", "r²SCAN+rVV10 forces on displaced atoms in VASP, 4 runs (28 atoms): 835 to 958 s each on 16 vCPUs (AMD EPYC).", "r²SCAN+rVV10 relaxation under constant forces in VASP (28 atoms): 738 s on 16 vCPUs (AMD EPYC).", "r²SCAN+rVV10 levels on a fine mesh in VASP (28 atoms): 443 s on 16 vCPUs (AMD EPYC).", "PBEsol relaxation under constant forces in VASP (28 atoms): 240 s on 16 vCPUs (AMD EPYC).", "PBEsol levels on a fine mesh in VASP, 3 runs (28 atoms): 179 to 303 s each on 16 vCPUs (AMD EPYC, Intel Xeon).", "LDA relaxation in VASP, 4 runs (28 atoms): 308 to 519 s each on 16 vCPUs (AMD EPYC, Intel Xeon).", "LDA forces on displaced atoms in VASP, 6 runs (28 atoms): 183 to 1,041 s each on 16 vCPUs (AMD EPYC).", "LDA permittivity and Born charges by perturbation theory in VASP (28 atoms): 928 s on 16 vCPUs (AMD EPYC).", "LDA relaxation under constant forces in VASP (28 atoms): 315 s on 16 vCPUs (AMD EPYC).", "LDA levels on a fine mesh in VASP (28 atoms): 469 s on 16 vCPUs (AMD EPYC).", "HSE06 single point in VASP, 2 runs (28 atoms): 907 to 1,312 s each on 32 vCPUs (Intel Xeon).", "dielectric-dependent hybrid single point in VASP (28 atoms): 907 s on 32 vCPUs (AMD EPYC)."]}